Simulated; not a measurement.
{"formula": "Ba2AgAu3Zn4", "space_group": "P-4m2", "property": "surface energy and work function", "of": {"face": "(1 0 0)", "terminations": ["BaAu2Zn2, with BaAgAuZn2 at 2.36 Å beneath it as cut", "BaAgAuZn2, with BaAu2Zn2 at 2.36 Å beneath it as cut"]}, "method": {"name": "r²SCAN on a slab", "program": "dft", "known_error": "In our r²SCAN tests, work functions were 0.2 eV too low on average and up to 0.7 (37 faces of 16 crystals), and five elements' mean surface energies within 21% of measurement; compounds' are untested."}, "notes": ["The surface stress is rough: in our test on one face of a metal, it went from 0.8 to 1.9 N/m with the mesh and the thickness.", "The cut breaks 12.5 Ba–Zn (3.48 to 3.59 Å), 10.4 Ba–Au (3.46 to 3.59 Å), 6.2 Au–Zn (2.66 Å), 2.1 Ag–Zn (2.66 Å) and 2.1 Ba–Ag (3.46 Å) bonds per nm², for the two new faces together.", "The slab's two sides differ, so its energy and stress are their means, and any pair of numbers is in the order of the terminations.", "The slab is bare and stoichiometric. A learned potential (PET-OMat) chose its cut and starting positions, from which r²SCAN relaxed it, with its middle held. A reconstruction may have been missed, and no other thickness was tried.", "The values leave out spin–orbit coupling."], "structure": {"cell": {"a": 4.723, "c": 10.179}, "sites": [["Ba", "2g", 0, 0.5, 0.2491], ["Ag", "1a", 0, 0, 0], ["Au", "1b", 0.5, 0.5, 0], ["Au", "2g", 0, 0.5, 0.6206], ["Zn", "1c", 0.5, 0.5, 0.5], ["Zn", "1d", 0, 0, 0.5], ["Zn", "2g", 0, 0.5, 0.8807]], "relaxed_in": "r²SCAN", "starting_structure": "a calculated one from the Alexandria database", "slab": {"atoms": 30, "thickness_A": 14.2, "surface_cell": {"a": 4.72, "b": 10.18, "gamma": 90.0}}}, "values": {"mean_surface_energy_J_per_m2": 0.73, "work_function_eV": [3.28, 3.34], "mean_tensile_surface_stress_averaged_over_directions_N_per_m": 0.2, "outer_atoms_move_out_from_slab_middle_A": [{"Ba": -0.02, "Au": -0.19, "Zn": {"least": -0.08, "greatest": 0.08}}, {"Ba": -0.06, "Ag": -0.03, "Au": -0.2, "Zn": {"least": -0.1, "greatest": 0.03}}]}, "ground_state": {"method": "r²SCAN", "program": "dft", "energy_above_hull_meV_per_atom": 18, "magnetic_order": "none"}, "run_times": {"this_property": ["The learned potential PET-OMat, first guess at the structure, which DFT may not use (10 atoms): 10 s on 4 vCPUs (Intel Xeon).", "The learned potential PET-OMat, screening and relaxations of candidate slabs, 3 runs (at most 112 atoms): from 24 s (1 face) to 4.3 min (12 faces) on 16 vCPUs (Intel Xeon), summing to 5.3 min.", "r²SCAN relaxation in a fixed cell, 4 runs (cell with vacuum): from 25 s (20 atoms, 64 k-points, 4 steps) to 1.9 min (40 atoms, 18 k-points, 6 steps) on 16 vCPUs, summing to 5.1 min.", "r²SCAN single point, 8 runs: from 12 s (10 atoms, 1,008 k-points) to 2.5 min (40 atoms, 81 k-points, cell with vacuum) on 16 vCPUs, summing to 8.2 min.", "Together these used 5.0 vCPU-hours.", "These runs were for 4 cuts of its faces together."]}}